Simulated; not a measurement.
{"formula": "BiCu3S3", "space_group": "P2_12_12_1", "property": "refractive index and optical absorption", "method": {"name": "r²SCAN with spin–orbit coupling, by independent particles, with the shift that would give HSE06's gap without the coupling, and without excitons, local fields or phonons", "program": "dft", "known_error": "In our tests it missed 15 measured gaps of compounds of Tl, Pb or Bi by 0.4 eV on average, mostly too low, and eight refractive indices were 4% too high."}, "notes": ["Each transition is smeared by 0.1 eV, which limits how well an onset is placed.", "The remaining notes are on the crystal's structure and ground state.", "r²SCAN puts Cu's and Ag's filled d levels too high, so such a compound's gap is typically 0.6 to 1.1 eV too narrow, and can close.", "With spin–orbit coupling a gap in r²SCAN is usually too narrow, so it needn't be nearer the real one than the gap without."], "caution": "The crystal's structure or ground state is in some doubt; see the notes after the results.", "structure": {"cell": {"a": 6.659, "b": 7.73, "c": 10.46}, "sites": [["Bi", "4a", 0.1232, 0.1961, 0.263], ["Cu", "4a", 0.0256, 0.5599, 0.5417], ["Cu", "4a", 0.0645, 0.1734, 0.5962], ["Cu", "4a", 0.1282, 0.3637, 0.9145], ["S", "4a", 0.0932, 0.8088, 0.4271], ["S", "4a", 0.1019, 0.8271, 0.0585], ["S", "4a", 0.118, 0.5514, 0.7491]], "relaxed_in": "r²SCAN", "starting_structure": "a measured one from the Crystallography Open Database"}, "values": {"refractive_index_at_long_wavelengths": 3.14, "electronic_permittivity": 9.89, "refractive_index_at_589_nm": 3.78, "refractive_index_at_589_nm_by_polarisation": {"along a": 3.89, "along b": 3.57, "along c": 3.87}, "birefringence_at_long_wavelengths": 0.221, "birefringence_at_589_nm": 0.326, "abbe_number": null, "onset_of_direct_absorption_at_1_per_μm_eV": 1.55, "onset_above_band_gap_eV": 0.22, "onset_of_direct_absorption_at_10_per_μm_eV": 1.99, "direct_absorption_at_589_nm_per_μm": 13, "efficiency_of_an_ideal_solar_cell_0.5_μm_thick_by_direct_absorption_percent": 26.3}, "ground_state": {"method": "r²SCAN", "program": "dft", "energy_above_hull_meV_per_atom": 12, "magnetic_order": "none"}, "notes_on_the_results": {"notes": ["Every transition is moved up by 0.72 eV, which without the coupling would make the least direct gap 1.86 eV, as in HSE06. The coupling narrows r²SCAN's least direct gap by 0.41 eV, to 0.73 eV, which the shift makes 1.45 eV. It narrows r²SCAN's band gap by 0.39 eV, and the same change turns the 1.71 eV in HSE06 into 1.32 eV.", "The polarisations' onsets lie close together: their spread, from where one reaches 1 per μm to where all do, is 0.08 eV.", "Up to 8 eV, the mean ε₂, smoothed, has a peak of 10 at 3.4 eV.", "Light of 589 nm lies above the direct gap, so the index there is the real part of a complex one, which we haven't tested and which can change fast with the wavelength. The mean index doesn't rise from 656 nm to 486, where it is 3.76 and 3.58, so it has no Abbe number.", "Sunlight (AM1.5G) offers 35.4 mA/cm² above the band gap of 1.32 eV, of which a film 500 nm thick on a mirror, with no reflection at its front, absorbs 28.0 by direct transitions. With only the radiative loss of a perfect absorber with that gap, a film's efficiency would be 26.3%.", "Without the coupling, by the same functional and shift, absorption would reach 1 per μm at 1.99 eV, which is 0.28 eV above its band gap of 1.71 eV; the spread between polarisations would be 0.09 eV; at 589 nm the absorption would be 3.7 per μm and the index 3.68; a film's efficiency would be 19.9%.", "The remaining notes are on the crystal's structure and ground state.", "The ground state's band edges weren't searched for again with spin–orbit coupling, so its gap with that may be too wide."]}, "run_times": {"this_property": ["r²SCAN single point (28 atoms, 24 k-points): 42 s on 4 vCPUs (AMD EPYC).", "HSE06 single point with band energies (28 atoms, 36 k-points, bands at 9 k-points): 80 s on 32 vCPUs (AMD EPYC).", "r²SCAN+SOC single point with band energies (28 atoms, 36 k-points, with a search for the band edges over many further k-points): 89 s on 16 vCPUs (AMD EPYC).", "r²SCAN+SOC single point with independent-particle optics (28 atoms, 90 k-points, 720-point k-mesh for the optics, 210 empty bands): 4.7 h on 32 vCPUs (AMD EPYC).", "r²SCAN single point with independent-particle optics, 2 runs (28 atoms, 105 empty bands): 8.3 min (72 k-points) and 17 min (90 k-points, 720-point k-mesh for the optics) on 16 vCPUs (AMD EPYC).", "Together these used 159 vCPU-hours."]}}